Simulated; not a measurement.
{"formula": "KTiVBr6", "space_group": "C2/c", "property": "band gap", "method": {"name": "HSE06, without phonons or spin–orbit coupling", "program": "dft", "known_error": "In our tests on 44 magnetic insulators of 3d metals, HSE06 missed the measured gap, mostly an edge of absorption, by 0.7 eV on average, and was usually too wide."}, "notes": ["The least direct gap is taken within one spin.", "HSE06's band edges were sought on its k-mesh, at points where the ground state's bands lie at or near their edges, and where its own levels pointed to a narrower gap. So a place that symmetry doesn't fix is usually taken from those bands, and is only rough.", "HSE06 can hold up moments and open a false gap in a compound that is really a metal, as many with one d electron or a mixed valence are.", "Coordinates of k are in the reciprocal axes of the conventional cell.", "The remaining notes are on the crystal's structure and ground state.", "The crystal's structure is within 0.1 Å of space group P-31c.", "r²SCAN+U+rVV10 can choose the wrong magnetic order, or give one to a crystal that really has none.", "With a U, an order of the d orbitals can distort a crystal far more than it really does."], "caution": "The crystal's structure or ground state is in some doubt; see the notes after the results.", "structure": {"cell": {"a": 6.782, "b": 11.735, "c": 14.052, "beta": 90.09}, "sites": [["K", "4a", 0, 0, 0], ["Ti", "4e", 0, 0.3335, 0.25], ["V", "4e", 0, 0.6689, 0.25], ["Br", "8f", 0.1325, 0.4988, 0.3558], ["Br", "8f", 0.1796, 0.186, 0.356], ["Br", "8f", 0.1876, 0.183, 0.8577]], "relaxed_in": "r²SCAN+U+rVV10 (U = 1.4 eV on Ti and 1 eV on V)", "starting_structure": "a calculated one from the Alexandria database"}, "values": {"band_gap_eV": 2.2, "gap_type": "indirect, but nearly direct", "valence_top_at": "near k = (0.26, 0.68, −0.24)", "conduction_bottom_at": "near k = (0.49, 0.05, 0.47)", "least_direct_gap_eV": 2.21, "least_direct_gap_at": "near k = (0.5, 0.06, 0.44)", "sizes_of_the_largest_moments_within_atomic_spheres_μB": {"V": 2.58, "Ti": 0.89}}, "ground_state": {"method": "r²SCAN+U+rVV10", "program": "dft", "energy_above_hull_meV_per_atom": 22, "band_gap_eV": 1.22, "magnetic_order": "ferromagnetic", "kind_of_order_is_decided_in_this_method": false}, "notes_on_the_results": {"notes": ["At their nearest, the two edges' k-points lie 0.29 Å⁻¹ apart.", "Both edges belong to the majority spin.", "The remaining notes are on the crystal's structure and ground state.", "The crystal's relaxation began in space group P-31c with 18 atoms in the primitive cell, and didn't keep that symmetry.", "The magnetic order is undecided, since the lowest states are too close to rank with confidence."]}, "run_times": {"this_property": ["HSE06 single point with band energies (18 atoms, 18 k-points, bands at 7 k-points, spin-polarised): 66 s on 32 vCPUs (Intel Xeon)."]}}